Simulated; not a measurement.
{"film": "amorphous Ga–Zn oxide (Ga:Zn = 1:5)", "defect": "an oxygen vacancy", "method": "Plane-wave PAW DFT in VASP 6.6.1, with the potentials In_d, Ga_d_GW, Zn, O and H, at 450 eV, in a periodic amorphous cell of about 72 metal atoms, made self-consistent at the one k-point (¼, ¼, ¼). Each run begins with a rough one in PBEsol, which in a charged cell gives a BRMIX warning, as it starts from neutral atoms. Every run is a single point at a structure that r²SCAN relaxed in our DFT code, in a cell that a learned potential had quenched. A defect's structure is a minimum from a search about one site. It needn't be the lowest there, nor its charge the stable one. The cell has one defect for about 100 O, and a uniform background cancels any charge. Its O are matched to the perfect film's by the least movement, which also names any vacant site, and a distance from the defect is from the nearest of that site and its H. The O K edge is the absorption of X-rays by one O's 1s electron, in the dipole approximation, as the mean of three polarisations. The cell is made self-consistent, without spin, with a whole 1s electron or half of one taken from that O and from the cell, in the meta-GGA r²SCAN or LAK. With that density held, the empty levels are found at four special k-points. A line's energy is its level, plus the cost in total energy of the whole hole in the same functional, plus one constant for each method, which puts crystalline ZnO's highest peak at 537.6 eV, the median of seven published spectra, which span 1.1 eV. Lines are Gaussians, 1 eV wide at half height, and there are no vibrations or excitations of a second electron. Everything is for 528 to 548 eV. The edge is where the cross-section first reaches 0.25 Mb, the mean energy is weighted by it, and a peak is a maximum that stands out by 3% of the highest. An initial-state shift is the depth of r²SCAN's 1s level with no hole, less the mean in the perfect cell. For that, the levels of the half of the atoms that lie furthest from the defect are aligned with the perfect cell's. The O is the hydroxyl's, or at a vacancy the one within 4 Å whose level the vacancy changes most, up or down. It's compared with the O at the same site of the perfect film. A film's spectrum would be the mean over all its O. In, Ga and Zn count as bonded to O within 2.65, 2.35 and 2.5 Å, and to H within 2.45, 2.2 and 2.25, and H to O within 1.3.", "film's_making": "The film is modelled by 7 cubic, periodic and stoichiometric cells of 150 atoms, with no surface and no hydrogen of their own. A learned potential cooled each from a melt, at 30 K/ps from 1,900 to 700 K, at no pressure. Most compositions were cooled more slowly, but those like this one then tend to crystallise. 1 more of this film's cells was dropped for beginning to crystallise. r²SCAN relaxed the cells to zero pressure, though a cube keeps a shear stress of about 1 GPa, and aged them: it put a vacancy (neutral, and +2) or a proton at each O, or a hydride beside each metal atom, relaxed, undid that and relaxed again, and kept any form that was over 0.04 eV lower with no O–O or metal–metal bond. A wider search can still find lower ones. A sputtered or ALD film isn't made so, and its structure may differ.", "known_errors": "At three sites in r²SCAN with a whole hole, a 3×3×3 mesh in place of the four k-points changed the cross-section by 1% on average, and moved the edge and peaks by at most 0.1 eV, though a faint peak can come or go. No larger cell was tried, and no second code has repeated a spectrum.", "lab_check": "Six measured peaks of crystalline β-Ga₂O₃, In₂O₃ and Mg(OH)₂ were compared with our nearest ones. On the scale that we had fixed beforehand, from the highest peaks of ZnO and MgO, r²SCAN's with a whole hole were 1.0 eV off on average, or 30% of the peaks' spacing, which misses our bar of 15%. That matched different peaks of MgO, so after seeing the spectra we set the scale here on ZnO alone. On it the miss is 0.5 eV (15%) with a whole hole in either functional, which is no fresh test. Half a hole does as well on the oxides, but gives no separate first peak in the hydroxide. The heights weren't checked, and we found no measured spectrum of a film like these or of a defect.", "series": "O K edges: oxygen vacancies in amorphous Ga–Zn oxide (Ga:Zn = 1:5)", "cell": {"name": "cell 4, site 96", "atoms_with_no_defect": "Ga12 Zn60 O78", "side_Å": 12.46, "film's_density_g/cm³": 5.27}, "charge": "0", "metals_about_the_vacant_site_in_the_perfect_film": "Ga2Zn", "atoms_within_4_Å_of_the_defect_or_described_below,_by_their_numbers_in_this_cell,_xyz_in_Å": "the vacant site: 0.00 0.00 0.00; Ga 9: -1.51 0.09 -0.46; Ga 5: 0.70 0.84 -1.37; Zn 16: 0.14 -2.04 1.40; O 73: -2.45 -0.57 1.02; O 143: 2.20 1.53 -0.45; O 125: -1.68 -0.86 -2.06; O 96: 1.89 -1.29 1.87; O 115: 1.56 -0.38 -2.50; Zn 20: 2.64 0.54 1.31; O 78: -2.36 1.72 -0.77; Zn 50: -1.83 -0.16 2.82; Zn 14: -0.19 -1.32 -3.13; O 146: 0.04 2.16 -2.64; Zn 54: -0.63 2.81 1.97; O 108: -0.87 -3.36 0.54; Zn 56: -1.09 3.11 -1.29; O 127: -0.37 -1.55 3.17; Ga 2: 2.22 -2.02 -1.98; O 117: 0.61 -2.89 -2.07; O 87: -0.02 3.70 0.39; O 72: -1.14 1.55 3.24; Zn 57: 1.89 3.49 -0.25", "O": "atom 96", "is": "the most changed O within 4 Å", "neighbours_(and_how_many_O_each_metal_has)": "Zn at 1.96 Å (4 O), Zn at 1.97 Å (3 O), Zn at 2.05 Å (4 O), Zn at 2.09 Å (4 O)", "from_the_defect_Å": 2.95, "in_the_perfect_film": "Zn at 1.94 Å (4 O), Zn at 2.01 Å (4 O), Zn at 2.02 Å (4 O), Zn at 2.03 Å (4 O)", "moved_from_there_Å": 0.1, "initial-state_shift_in_r²SCAN_eV": 0.37, "of_which_the_change_from_the_perfect_film_eV": 0.41, "absorption_in_the_perfect_film": {"cross-section_in_Mb_at_every_0.5_eV_from_528_eV": {"r²SCAN, whole hole": "0.00 0.00 0.00 0.00 0.00 0.01 0.05 0.16 0.32 0.51 0.78 1.07 1.10 1.00 0.93 0.84 0.71 0.61 0.58 0.54 0.55 0.59 0.60 0.53 0.46 0.48 0.50 0.51 0.54 0.57 0.55 0.53 0.51 0.48 0.47 0.45 0.39 0.37 0.42 0.45 0.42", "r²SCAN, half a hole": "0.00 0.00 0.00 0.00 0.01 0.04 0.11 0.21 0.32 0.47 0.71 0.94 1.06 1.14 1.15 1.01 0.88 0.84 0.73 0.66 0.66 0.67 0.67 0.62 0.58 0.57 0.56 0.61 0.68 0.67 0.65 0.63 0.59 0.60 0.60 0.51 0.43 0.47 0.51 0.50 0.49", "LAK, whole hole": "0.00 0.00 0.00 0.00 0.00 0.03 0.09 0.22 0.38 0.59 0.89 1.06 0.98 0.91 0.88 0.79 0.64 0.57 0.56 0.52 0.54 0.57 0.57 0.50 0.44 0.47 0.49 0.49 0.52 0.53 0.51 0.51 0.50 0.48 0.47 0.43 0.37 0.38 0.43 0.43 0.40"}, "peaks_in_eV_(and_Mb)": {"r²SCAN, whole hole": "533.8 (1.12), 538.8 (0.60), 542.4 (0.57)", "r²SCAN, half a hole": "534.8 (1.17), 542.2 (0.69)", "LAK, whole hole": "533.5 (1.06), 538.7 (0.58), 542.3 (0.54), 547.2 (0.44)"}, "edge_eV": {"r²SCAN, whole hole": 531.79, "r²SCAN, half a hole": 531.67, "LAK, whole hole": 531.61}, "mean_energy_eV": {"r²SCAN, whole hole": 538.82, "r²SCAN, half a hole": 539.01, "LAK, whole hole": 538.73}}, "absorption_with_the_defect": {"cross-section_in_Mb_at_every_0.5_eV_from_528_eV": {"r²SCAN, whole hole": "0.00 0.00 0.00 0.00 0.00 0.02 0.08 0.20 0.40 0.73 1.02 1.16 1.03 0.81 0.77 0.80 0.73 0.61 0.57 0.51 0.47 0.49 0.52 0.49 0.42 0.42 0.47 0.51 0.51 0.53 0.53 0.53 0.54 0.54 0.51 0.50 0.47 0.43 0.43 0.47 0.45", "r²SCAN, half a hole": "0.00 0.00 0.00 0.00 0.00 0.04 0.13 0.28 0.48 0.66 0.93 1.17 1.11 0.99 1.00 0.98 0.88 0.83 0.74 0.62 0.60 0.61 0.60 0.54 0.50 0.52 0.53 0.55 0.59 0.62 0.61 0.63 0.64 0.62 0.63 0.59 0.53 0.50 0.53 0.54 0.52", "LAK, whole hole": "0.00 0.00 0.00 0.00 0.00 0.04 0.12 0.24 0.49 0.86 1.08 1.08 0.87 0.73 0.75 0.78 0.69 0.58 0.55 0.49 0.45 0.48 0.50 0.46 0.40 0.41 0.46 0.48 0.49 0.50 0.50 0.50 0.53 0.53 0.51 0.49 0.45 0.42 0.44 0.46 0.43"}, "peaks_in_eV_(and_Mb)": {"r²SCAN, whole hole": "533.5 (1.16), 539.0 (0.52), 544.2 (0.55)", "r²SCAN, half a hole": "533.6 (1.18), 543.9 (0.65)", "LAK, whole hole": "533.2 (1.11), 535.4 (0.78), 538.9 (0.50), 544.3 (0.54)"}, "edge_eV": {"r²SCAN, whole hole": 531.66, "r²SCAN, half a hole": 531.41, "LAK, whole hole": 531.53}, "mean_energy_eV": {"r²SCAN, whole hole": 538.8, "r²SCAN, half a hole": 538.9, "LAK, whole hole": 538.72}}, "change_from_the_perfect_film_eV": {"edge": {"r²SCAN, whole hole": -0.13, "r²SCAN, half a hole": -0.27, "LAK, whole hole": -0.08}, "mean energy": {"r²SCAN, whole hole": -0.01, "r²SCAN, half a hole": -0.1, "LAK, whole hole": -0.01}}, "run_times": ["r²SCAN ground state, with core levels and field gradients, in VASP, 2 runs (149 to 150 atoms): 489 to 571 s each on 16 vCPUs (AMD EPYC, Intel Xeon).", "r²SCAN single point with a core hole, and its absorption at that density, in VASP, 2 runs (149 to 150 atoms): 1,363 to 1,945 s each on 16 vCPUs (AMD EPYC).", "r²SCAN single point with half a core hole, and its absorption at that density, in VASP, 2 runs (149 to 150 atoms): 891 to 1,536 s each on 16 vCPUs (AMD EPYC).", "LAK single point with a core hole, and its absorption at that density, in VASP, 2 runs (149 to 150 atoms): 1,624 to 1,731 s each on 16 vCPUs (Intel Xeon).", "LAK ground state, with core levels and field gradients, in VASP, 2 runs (149 to 150 atoms): 541 to 1,594 s each on 16 vCPUs (Intel Xeon)."]}